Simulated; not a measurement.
{"material": "amorphous SiO₂/largely crystalline HfO₂ with an oxide layer of 75% Zr and 25% Pm", "family": "dipole layers between amorphous silica and largely crystalline hafnia", "design": {"dopant": "Zr", "codopant": "Pm", "share": 25}, "added_cations_1e14_per_cm2": {"Pm": 1.81, "Zr": 5.44}, "method": "Learned potentials made this structure. NEP89 quenched the two films, and PET-MAD relaxed them, and then, with every mass set to 25 u, melted the middle of the stack at 5000 K, held it at 3200 K for 4.5 ps, cooled it to 1400 K in 9 ps and then to 100 K, and relaxed it. r²SCAN in our DFT code at 500 eV (PAW, Γ point, dipole correction) then relaxed it for up to 12 steps, towards 0.12 eV/Å. Atoms tagged 0 stayed where the potentials put them, and those tagged 2 moved as one body. The undoped stacks' and crystalline oxides' values were calculated beforehand in our DFT code, with the same PAW files. A threshold shift is the vacuum step of a blank, which is the same stack with a layer of HfO₂, less this stack's. The learned potential is poor for open 4f shells, so it melted La in place of Pm, and only the DFT relaxation tells the two apart. There Pm is trivalent, with its 4f electrons held in the core, so their levels are left out of the gap.", "check_against_measurements": "This method missed its check: for six elements, differences between mean shifts were 0.32 V off, where 0.25 was allowed and predicting no change gives 0.44. That supports a large change's direction, and not its size. The other quantities are unchecked. No measured shift was compared for Pm. No measured shift was compared for Zr.", "limits": "There is no silicon channel, gate metal or fixed charge, and the layer was put at the interface by hand. The potentials have no explicit long-range electrostatics. PET-MAD's energies favour large dipoles more than r²SCAN's do, so it probably exaggerates differences between layers. The slab's free faces can set its gap. The melt's height is fixed by an assumed volume for each oxide, which the added thickness mostly repeats.", "note": "This is one small glass. Its step scatters from glass to glass by 0.6 to 1.2 V, depending on the layer, so only the mean of many is a prediction. A state's shares are as our DFT code divides it among the atoms, and another division would give other shares.", "caution": "Some of these results are doubtful; see the notes after them.", "zero_of_the_shifts": "The blank only adds HfO₂ to HfO₂, which should shift nothing, yet its vacuum step lies 0.26 ± 0.05 V from that of the stack with no layer, for an unknown cause. So the zero of these shifts is unsure by about that much, and those from the blank were mostly more negative than the measured ones. This layer's mean shift is negative from the blank and positive from the stack with no layer, so the calculation doesn't show which way it moves a threshold.", "threshold_shift_of_all_cells_V": {"mean": -0.224, "standard_error": 0.069, "cells": 126, "mean_from_the_stack_with_no_layer": 0.037}, "r2SCAN": {"vacuum_step_hafnia_less_silica_eV": -1.971, "slab_gap_eV": 3.203, "highest_filled_state_shares": {"O": 0.95, "Si": 0.05, "Hf": 0.0, "Zr": 0.0, "Pm": 0.0}, "lowest_empty_state_shares": {"O": 0.39, "Si": 0.0, "Hf": 0.61, "Zr": 0.0, "Pm": 0.0}, "threshold_shift_V": 0.881, "largest_force_left_eV_per_angstrom": 0.08, "dopants": {"Pm": {"effective_coordination_number": 5.76, "oxygen_bond_angstrom": 2.371, "share_of_its_oxygens_on_Si": 0.54, "share_of_its_oxygens_on_Hf": 0.38}, "Zr": {"effective_coordination_number": 5.6, "oxygen_bond_angstrom": 2.099, "share_of_its_oxygens_on_Si": 0.37, "share_of_its_oxygens_on_Hf": 0.56}}, "Si_O_Si_bridges": 40, "oxygens_on_one_Si": 15, "O_O_bonds": 0}, "structure_from_the_learned_potentials": {"cell_angstrom": [10.5, 10.5, 29.0], "elements": "O O O Si O O Si Si O O O O O O Si O O Si Si O O O Si O O Si Si Si Si O O O Si Si O O O O O O O O O Si O Si O O O O O O Si Si Si O Si O Si O Si O O Si O Si Si O O O O O O O Hf Hf O O O Hf O O O Hf O Hf Hf O O O O Hf O Hf O O Hf O Hf O Hf O O Hf O Hf O O O O O O Hf O O O O Hf Hf Hf O O O O O Hf O Hf O O O Hf Hf Hf O O Hf O Hf O O O O O O O O Zr O O Zr O O O O O O O O Pm O Pm Zr Zr O Zr Zr", "tags": "01010100010011000111100111110000001010000111001100110011100000001111001121211112211112222111111121111222212212222111221122211112121121122122112111111111111111111111111", "positions_angstrom": [[1.491, 1.993, 8.645], [3.179, 2.484, 10.561], [9.067, 2.102, 5.139], [7.633, 6.29, 12.795], [9.126, 8.83, 7.297], [8.466, 1.697, 14.352], [10.117, 4.784, 8.021], [3.852, 3.66, 6.308], [1.049, 8.034, 7.363], [6.164, 8.964, 8.633], [8.272, 7.332, 5.296], [5.706, 0.946, 7.866], [7.323, 1.116, 10.153], [0.258, 10.138, 8.935], [5.2, 6.271, 6.923], [8.322, 10.027, 5.101], [3.523, 3.583, 7.868], [1.302, 0.673, 9.62], [1.589, 7.303, 15.069], [3.317, 5.521, 11.569], [8.384, 5.444, 14.007], [2.605, 4.09, 5.396], [10.39, 8.672, 8.299], [2.691, 10.378, 9.885], [0.707, 6.098, 11.429], [2.109, 2.176, 11.841], [6.376, 1.028, 11.595], [1.868, 4.953, 11.283], [1.323, 4.971, 5.77], [8.034, 4.657, 5.493], [4.728, 7.453, 5.917], [4.507, 6.543, 8.37], [7.152, 0.854, 8.617], [3.943, 8.838, 6.213], [4.254, 8.349, 10.341], [4.949, 4.838, 6.218], [9.759, 5.016, 9.587], [9.481, 3.463, 7.317], [6.614, 1.457, 5.42], [8.233, 0.871, 7.398], [0.058, 4.29, 5.031], [5.006, 0.321, 11.13], [6.389, 2.459, 12.276], [4.763, 8.216, 8.761], [1.112, 4.947, 7.398], [1.286, 8.006, 5.751], [0.917, 1.28, 11.096], [1.825, 4.436, 9.731], [4.82, 10.1, 5.786], [6.773, 6.34, 7.184], [1.548, 3.653, 12.251], [10.072, 7.692, 9.573], [9.26, 3.594, 5.7], [5.319, 1.043, 6.276], [2.585, 3.14, 9.141], [8.421, 9.397, 14.456], [7.661, 0.311, 14.204], [9.29, 6.03, 7.381], [9.034, 8.709, 5.672], [0.013, 8.662, 5.023], [8.076, 6.075, 6.3], [2.578, 8.879, 5.362], [1.52, 6.485, 5.273], [8.101, 0.973, 5.775], [8.624, 6.584, 11.533], [3.739, 9.8, 10.955], [9.888, 6.375, 10.519], [3.144, 9.301, 12.357], [3.565, 8.89, 7.792], [4.25, 2.17, 5.88], [6.447, 5.229, 12.486], [7.063, 0.061, 12.707], [6.972, 5.438, 23.271], [5.592, 2.072, 17.631], [4.26, 5.675, 23.371], [4.288, 8.944, 19.588], [5.821, 8.825, 17.413], [3.359, 9.494, 21.283], [5.521, 6.715, 15.858], [4.376, 1.773, 23.41], [8.284, 0.324, 23.413], [7.954, 5.2, 17.818], [2.344, 0.904, 19.549], [9.012, 8.989, 19.375], [2.896, 3.001, 17.405], [7.041, 7.366, 22.584], [1.478, 3.631, 21.802], [5.338, 7.388, 23.804], [0.057, 3.556, 23.39], [2.641, 0.246, 16.3], [10.444, 7.394, 19.959], [6.704, 3.597, 18.314], [10.093, 3.753, 19.398], [1.37, 0.045, 17.804], [8.325, 1.55, 21.109], [5.319, 5.046, 17.903], [9.634, 9.146, 23.206], [2.606, 5.445, 18.123], [3.986, 5.307, 19.622], [0.081, 3.843, 16.176], [9.557, 1.796, 19.533], [8.1, 8.124, 23.977], [8.387, 6.248, 21.44], [9.25, 5.175, 22.964], [5.767, 2.022, 21.977], [1.145, 3.911, 18.035], [2.79, 2.182, 22.329], [4.97, 5.462, 21.556], [10.39, 10.482, 19.591], [2.406, 5.088, 22.808], [3.054, 0.065, 23.57], [8.559, 9.079, 21.495], [6.462, 3.944, 21.822], [7.533, 4.131, 20.124], [2.564, 6.725, 20.332], [0.016, 5.785, 17.901], [10.333, 6.835, 23.45], [4.249, 9.002, 23.04], [6.451, 6.843, 17.732], [3.837, 2.083, 18.89], [4.707, 3.723, 23.885], [5.568, 0.083, 23.53], [8.095, 3.362, 22.869], [4.9, 0.249, 19.124], [7.901, 7.308, 19.118], [9.183, 5.694, 19.622], [2.445, 3.743, 19.984], [9.461, 1.867, 22.747], [0.393, 1.929, 17.872], [0.282, 0.418, 23.358], [5.048, 7.093, 19.294], [9.426, 2.164, 16.2], [6.904, 0.182, 21.905], [1.496, 7.203, 18.483], [8.406, 9.668, 17.477], [2.953, 7.416, 23.266], [1.763, 0.286, 21.837], [5.276, 3.817, 14.77], [1.369, 6.893, 22.059], [5.874, 8.837, 21.637], [0.401, 1.913, 21.263], [0.139, 5.199, 21.395], [0.911, 8.862, 22.173], [2.625, 8.935, 18.597], [2.646, 1.365, 13.136], [8.061, 7.336, 16.246], [0.26, 8.723, 17.706], [2.861, 10.21, 14.353], [10.488, 6.897, 15.261], [7.972, 3.677, 15.8], [9.09, 5.45, 16.014], [2.252, 7.211, 16.528], [6.791, 7.582, 13.34], [10.326, 0.326, 16.047], [2.574, 6.411, 14.162], [8.208, 2.011, 17.936], [5.081, 3.457, 19.836], [6.581, 0.17, 15.455], [4.504, 9.039, 14.528], [3.782, 5.054, 15.897], [7.349, 10.291, 19.671], [4.328, 7.085, 12.585], [6.599, 0.189, 17.785], [9.664, 8.865, 15.942], [1.325, 8.871, 14.631], [6.895, 3.687, 13.841], [6.295, 8.468, 15.154]]}, "structure_after_r2SCAN": {"cell_angstrom": [10.5, 10.5, 29.0], "elements": "O O O Si O O Si Si O O O O O O Si O O Si Si O O O Si O O Si Si Si Si O O O Si Si O O O O O O O O O Si O Si O O O O O O Si Si Si O Si O Si O Si O O Si O Si Si O O O O O O O Hf Hf O O O Hf O O O Hf O Hf Hf O O O O Hf O Hf O O Hf O Hf O Hf O O Hf O Hf O O O O O O Hf O O O O Hf Hf Hf O O O O O Hf O Hf O O O Hf Hf Hf O O Hf O Hf O O O O O O O O Zr O O Zr O O O O O O O O Pm O Pm Zr Zr O Zr Zr", "tags": "01010100010011000111100111110000001010000111001100110011100000001111001121211112211112222111111121111222212212222111221122211112121121122122112111111111111111111111111", "positions_angstrom": [[1.491, 1.993, 8.645], [3.238, 2.504, 10.499], [9.067, 2.102, 5.139], [7.666, 6.334, 12.618], [9.126, 8.83, 7.297], [8.715, 1.802, 14.048], [10.117, 4.784, 8.021], [3.852, 3.66, 6.308], [1.049, 8.034, 7.363], [6.184, 8.968, 8.59], [8.272, 7.332, 5.296], [5.706, 0.946, 7.866], [7.34, 1.193, 10.122], [0.244, 10.142, 8.95], [5.2, 6.271, 6.923], [8.322, 10.027, 5.101], [3.523, 3.583, 7.868], [1.301, 0.678, 9.614], [1.82, 7.389, 14.792], [3.425, 5.585, 11.411], [8.45, 5.498, 13.806], [2.605, 4.09, 5.396], [10.39, 8.672, 8.299], [2.698, 10.382, 9.835], [0.767, 6.107, 11.412], [2.19, 2.233, 11.777], [6.377, 1.076, 11.516], [1.97, 5.005, 11.236], [1.323, 4.971, 5.77], [8.034, 4.657, 5.493], [4.728, 7.453, 5.917], [4.507, 6.543, 8.37], [7.152, 0.854, 8.617], [3.943, 8.838, 6.213], [4.309, 8.371, 10.301], [4.949, 4.838, 6.218], [9.795, 4.992, 9.586], [9.481, 3.463, 7.317], [6.614, 1.457, 5.42], [8.233, 0.871, 7.398], [0.058, 4.29, 5.031], [5.02, 0.346, 11.06], [6.336, 2.485, 12.23], [4.788, 8.216, 8.721], [1.112, 4.947, 7.398], [1.286, 8.006, 5.751], [0.976, 1.313, 11.097], [1.836, 4.44, 9.709], [4.82, 10.1, 5.786], [6.773, 6.34, 7.184], [1.657, 3.709, 12.22], [10.144, 7.68, 9.552], [9.26, 3.594, 5.7], [5.319, 1.043, 6.276], [2.583, 3.147, 9.115], [8.688, 9.493, 14.139], [7.924, 0.408, 13.937], [9.29, 6.03, 7.381], [9.034, 8.709, 5.672], [0.013, 8.662, 5.023], [8.076, 6.075, 6.3], [2.578, 8.879, 5.362], [1.52, 6.485, 5.273], [8.101, 0.973, 5.775], [8.663, 6.606, 11.39], [3.762, 9.822, 10.884], [9.97, 6.364, 10.474], [3.189, 9.289, 12.276], [3.565, 8.89, 7.792], [4.25, 2.17, 5.88], [6.456, 5.295, 12.351], [7.178, 0.107, 12.527], [7.326, 5.53, 22.909], [5.911, 2.158, 17.233], [4.614, 5.767, 23.009], [4.642, 9.065, 19.213], [6.106, 8.938, 17.137], [3.716, 9.598, 20.92], [5.756, 6.852, 15.581], [4.73, 1.864, 23.048], [8.638, 0.415, 23.051], [8.273, 5.341, 17.496], [2.67, 1.018, 19.2], [9.339, 9.078, 19.028], [3.213, 3.193, 17.009], [7.395, 7.457, 22.223], [1.832, 3.723, 21.44], [5.692, 7.48, 23.442], [0.411, 3.647, 23.028], [3.002, 0.38, 16.125], [10.77, 7.493, 19.639], [7.03, 3.692, 17.864], [10.398, 3.853, 19.042], [1.655, 0.12, 17.539], [8.664, 1.654, 20.76], [5.638, 5.162, 17.55], [9.988, 9.237, 22.844], [2.929, 5.566, 17.794], [4.326, 5.385, 19.275], [0.292, 3.944, 15.846], [9.889, 1.905, 19.194], [8.454, 8.215, 23.616], [8.741, 6.34, 21.078], [9.604, 5.266, 22.603], [6.121, 2.113, 21.616], [1.448, 4.022, 17.682], [3.144, 2.273, 21.967], [5.324, 5.554, 21.194], [10.716, 10.584, 19.256], [2.76, 5.179, 22.446], [3.408, 0.156, 23.208], [8.913, 9.17, 21.134], [6.816, 4.035, 21.461], [7.829, 4.221, 19.73], [2.895, 6.796, 19.997], [0.343, 5.886, 17.577], [10.687, 6.926, 23.089], [4.603, 9.093, 22.678], [6.758, 6.955, 17.425], [4.15, 2.183, 18.448], [5.061, 3.814, 23.523], [5.922, 0.174, 23.169], [8.449, 3.454, 22.507], [5.236, 0.385, 18.8], [8.226, 7.415, 18.788], [9.504, 5.782, 19.275], [2.743, 3.839, 19.604], [9.815, 1.958, 22.386], [0.722, 2.037, 17.532], [0.636, 0.509, 22.996], [5.364, 7.186, 18.97], [9.71, 2.241, 15.877], [7.258, 0.274, 21.543], [1.809, 7.304, 18.186], [8.714, 9.762, 17.138], [3.307, 7.507, 22.904], [2.117, 0.377, 21.475], [5.396, 3.901, 14.665], [1.723, 6.984, 21.697], [6.228, 8.928, 21.275], [0.744, 2.016, 20.9], [0.48, 5.28, 21.03], [1.265, 8.953, 21.812], [2.934, 9.028, 18.297], [2.814, 1.445, 13.037], [8.322, 7.441, 15.915], [0.542, 8.804, 17.394], [3.073, 10.308, 14.197], [10.74, 6.942, 14.945], [8.12, 3.719, 15.637], [9.33, 5.545, 15.702], [2.523, 7.316, 16.227], [6.867, 7.672, 13.076], [10.625, 0.429, 15.722], [2.848, 6.528, 13.906], [8.523, 2.054, 17.621], [5.373, 3.527, 19.423], [6.879, 0.285, 15.213], [4.73, 9.162, 14.299], [4.039, 5.308, 15.701], [7.68, 10.377, 19.345], [4.477, 7.154, 12.382], [6.922, 0.309, 17.479], [9.948, 8.963, 15.616], [1.514, 8.97, 14.451], [6.963, 3.739, 13.706], [6.517, 8.608, 14.88]]}, "notes_on_the_results": {"known_limit": "Where our DFT code holds a lanthanide's 4f shell in the core, it uses pslibrary's PAW files with an added f projector. That projector was set by agreement with VASP, so a repeat in VASP isn't wholly independent. "}, "run_times": ["melt and quench of 2 cells with the learned potential PET-MAD, 64 runs (167 atoms): 2,367 to 5,759 s each on 4 vCPUs (AMD EPYC, Intel Xeon).", "r²SCAN relaxation in our DFT code, 127 runs (167 atoms): 127 to 958 s each on 16 vCPUs (AMD EPYC, Intel Xeon).", "HSE06 single point in our DFT code, 4 runs (167 atoms): 510 to 1,216 s each on 16 vCPUs (AMD EPYC, Intel Xeon)."]}